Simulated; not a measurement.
{"formula": "NiZnSb", "space_group": "F-43m", "property": "surface energy and work function", "of": {"face": "(1 1 0)", "termination": "half a plane of NiZnSb, with NiZnSb at 2.08 Å beneath it as cut"}, "method": {"name": "r²SCAN on a slab", "program": "dft", "known_error": "In our r²SCAN tests, work functions were 0.2 eV too low on average and up to 0.7 (37 faces of 16 crystals), and five elements' mean surface energies within 21% of measurement; compounds' are untested."}, "notes": ["The slab has no spin, so any moment that Ni would take up at the face is left out.", "The surface stress is rough: in our test on one face of a metal, it went from 0.8 to 1.9 N/m with the mesh and the thickness.", "The cut leaves half of one plane on each side, and a face that ends in a whole plane can have very different values.", "The cut breaks 20.4 Zn–Sb (2.94 Å), 8.2 Ni–Sb (2.55 Å) and 8.2 Ni–Zn (2.55 Å) bonds per nm², for the two new faces together.", "The slab is bare and stoichiometric. A learned potential (PET-OMat) chose its cut and starting positions, from which r²SCAN relaxed it. A reconstruction may have been missed, and no other thickness was tried.", "The values leave out spin–orbit coupling."], "values": {"surface_energy_J_per_m2": 1.09, "work_function_eV": 4.5, "tensile_surface_stress_averaged_over_directions_N_per_m": 0.2, "outer_atoms_move_out_from_slab_middle_A": {"Ni": -0.21, "Zn": -0.42, "Sb": 0.07}}, "structure": {"cell": {"a": 5.882}, "sites": [["Ni", "4a", 0, 0, 0], ["Zn", "4c", 0.25, 0.25, 0.25], ["Sb", "4d", 0.75, 0.75, 0.75]], "relaxed_in": "r²SCAN", "starting_structure": "a calculated one from the Materials Project", "slab": {"atoms": 48, "thickness_A": 16.6, "surface_cell": {"a": 4.16, "b": 11.76, "gamma": 90.0}}}, "ground_state": {"method": "r²SCAN", "program": "dft", "energy_above_hull_meV_per_atom": 0, "magnetic_order": "none"}, "notes_on_the_results": {"notes": ["Another cut of this face gives 1.05 J/m²."]}, "run_times": {"this_property": ["The learned potential PET-OMat, first guess at the structure, which DFT may not use (3 atoms): 13 s on 4 vCPUs (AMD EPYC).", "The learned potential PET-OMat, screening and relaxations of candidate slabs, 3 runs (at most 112 atoms): from 34 s (1 face) to 71 s (7 faces) on 16 vCPUs, summing to 2.6 min.", "r²SCAN relaxation in a fixed cell, 2 runs (cell with vacuum, 4 steps): 52 s (15 atoms, 81 k-points) and 1.9 min (30 atoms, 49 k-points) on 4 vCPUs (Intel Xeon 6975P-C).", "r²SCAN relaxation in a fixed cell, 3 runs (cell with vacuum, 4 steps): from 20 s (15 atoms, 81 k-points) to 1.9 min (48 atoms, 36 k-points) on 16 vCPUs (AMD EPYC), summing to 3.0 min.", "r²SCAN single point, 6 runs: from 28 s (3 atoms, 3,380 k-points) to 2.0 min (30 atoms, 100 k-points, cell with vacuum) on 4 vCPUs, summing to 6.6 min.", "r²SCAN single point, 4 runs: from 17 s (15 atoms, 169 k-points, cell with vacuum) to 3.5 min (48 atoms, 65 k-points, cell with vacuum) on 16 vCPUs (AMD EPYC), summing to 5.2 min.", "Together these used 3.5 vCPU-hours.", "These runs were for 5 cuts of its faces together."]}}